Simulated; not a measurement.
{"formula": "Sr6ZrO8", "space_group": "Fm-3m", "property": "point defect", "of": {"defect": "interstitial H"}, "method": {"name": "HSE06 supercell at one k-point, with the atoms held where r²SCAN left them after a search in PBEsol, and corrected for its size", "program": "VASP 6.6.1, with our DFT code for the band gap and the permittivities, and pydefect 0.10.1 for the correction", "known_error": "Hydrogen's levels were 0.09 eV from measured ones on average in eight semiconductors, though in wide gaps it came out deep where a shallow state is also seen."}, "notes": ["Charges from +1 to −1 were calculated, in a supercell of 60 atoms whose images lie 10.1 Å apart. There, at one mean-value k-point, away from Γ, VASP relaxed twelve defect structures with PBEsol, and then, with r²SCAN, the best at each charge that the defect held. A relaxation stops, often at its first step in the second functional, once it is predicted to gain under 4 meV more in the first or 8 meV in the second, and that gain is counted. One that runs out of steps may have up to 50 meV left. The size correction (after Kumagai and Oba) uses a static permittivity of 13.7.", "Only its likeliest places were calculated, so a lower one may have been missed. Only the nearest neighbours are listed, so longer bonds may be left out.", "The remaining notes are on the crystal's structure and ground state.", "The gap in r²SCAN is typically 20 to 30% too narrow, by our tests."], "caution": "Some of these results are doubtful; see the notes after them.", "structure": {"cell": {"a": 10.145}, "sites": [["Sr", "24d", 0, 0.25, 0.25], ["Zr", "4a", 0, 0, 0], ["O", "8c", 0.25, 0.25, 0.25], ["O", "24e", 0.211, 0, 0]], "relaxed_in": "r²SCAN", "starting_structure": "a calculated one from the Alexandria database"}, "values": {"host_band_gap_eV": 5.3, "stable_charges": [1, -1], "transition_levels": [{"charges": "+1/-1", "above_valence_band_eV": 3.8, "below_conduction_band_eV": 1.5}]}, "ground_state": {"method": "r²SCAN", "program": "our DFT code", "energy_above_hull_meV_per_atom": 19, "magnetic_order": "none"}, "notes_on_the_results": {"notes": ["VASP then ran HSE06 on four of the defect's structures and on the perfect cell, with the atoms held. Those are the states that were stable in r²SCAN or might become so, and the hybrid hasn't tested any other charge. The valence-band top is the perfect cell's highest level, moved by r²SCAN's step from its k-point to the true top, and the gap of 5.3 eV is HSE06's by our DFT code.", "As the Fermi level rises through the gap, the defect's charge goes from +1 to −1. (+1/−1) lies 3.80 eV above the valence-band top and 1.50 eV below the conduction-band bottom. It takes more than one electron at once (negative U), and there the charge 0 lies 1.01 eV higher.", "Counting from the valence-band top, the study from r²SCAN's energies, in the same gap, has (+1/−1) at 3.70 eV.", "At a charge of +1, it has 1 O at 0.96 Å. At a charge of −1, it has 3 Sr at 2.34 Å and 3 O at 2.59 Å.", "HSE06 often makes so wide a gap too narrow, by a few tenths of an eV or, in the widest, by over 2 eV, so levels may lie further from one edge or both than is given, and one just inside the true gap may be missed."]}, "run_times": {"this_property": ["Our DFT code, r²SCAN single point (15 atoms, 4×4×4 k-mesh): 7 s on 4 vCPUs (Intel Xeon 6975P-C).", "Our DFT code, HSE06 single point with band energies (15 atoms, 3×3×3 k-mesh, bands at 1 k-point): 19 s on 16 vCPUs (AMD EPYC).", "Our DFT code, r²SCAN single point with band energies (15 atoms, 4×4×4 k-mesh, bands at 4 k-points): 6 s on 4 vCPUs (Intel Xeon).", "Our DFT code, r²SCAN DFPT Γ-point phonons, permittivity and Born charges with their ground state (15 atoms, 4×4×4 k-mesh, further k-points of its own for the field's response): 73 s on 4 vCPUs (AMD EPYC 9R45).", "pydefect, finite-size charge corrections, 18 runs: 2 to 3 s each on 4 vCPUs, summing to 37 s.", "Its runs, timed or not, include those on the perfect crystal, and the semilocal search for the defect's structures."]}}